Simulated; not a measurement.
{"material": "amorphous Ho₀.₉Ca₀.₁O₁.₄₅ on GaN", "family": "amorphous insulators on GaN and silicon carbide", "design": {"channel": "GaN", "host": "Ho", "guest": "Ca", "share": 0.1, "nitrogen": 0}, "what": "band alignment of amorphous Ho₀.₉Ca₀.₁O₁.₄₅ on GaN(0001)", "method": "The line-up is the mean of 10 stacks in r²SCAN, and the insulator's edges are the median of 6 vibrating cells in dielectric-dependent PBE0. All were quenched with the learned potential PET-MAD. The channel's edges are HSE06's, with spin–orbit coupling. The code is our DFT code, but for the channel's lattice and spin–orbit shift and the permittivity, which are VASP's. The interfaces are abrupt, with no interlayer. A stack has a gap if r²SCAN gives it over 0.3 eV at its one k-point. The others are averaged in, and the barriers are unsound if they are the majority. The optical permittivity is from r²SCAN in VASP.", "check_against_measurements": {"summary": "Barriers for holes were compared with 18 photoemission values from three groups, mostly of simple oxides on GaN. A change of insulator within one group's values was 0.63 eV off, against 1.03 eV for predicting no change, but among the metal oxides alone it was hardly better than predicting no change. Barriers for electrons failed the same check (1.6 eV off, no better than no change), and oxynitrides, the interface's own dipole and the other properties are unchecked.", "properties": {"barrier for holes": {"bar": "missed, with an error in a change of 0.63 eV, where 0.5 was allowed and predicting no change gives 1.03", "least_change_taken_as_resolved": "0.65 eV"}}, "failed": {"barrier for electrons": "an error in a change of 1.63 eV, against a bar of 0.50 and 1.60 for predicting no change"}}, "known_limit": "Against 12 measured cases on GaN and SiC, ten of this method's conduction edges were within about 0.8 eV, as often high as low. MgO's was about 3 eV too low, and that of an oxide of Al and Ti 1.5 eV too high. So a change in the barrier for electrons between insulators was no better than predicting none. Where our DFT code holds a lanthanide's 4f shell in the core, it uses pslibrary's PAW files with an added f projector. That projector was set by agreement with VASP, so a repeat in VASP isn't wholly independent.", "caveats": ["The learned potential treated Ho as Y. DFT has Ho with its 4f shell in the core, so the edges leave out any 4f levels.", "By our own rule, a cell is partly crystallised if its cations' strongest Bragg peak is over half a perfect crystal's. Glassy ones have 0.15 to 0.4 of it, and some lie between.", "The hybrid's gaps of these glasses can miss those of real films by about 2 eV either way. Silica's is 9.9 eV against a measured 8.9 (Afanas'ev and Stesmans, 2000), and MgO's barriers on GaN are 2.3 eV for holes and 0.1 for electrons, against a measured 1.2 and 2.8 (Supardan and colleagues, 2019)."], "percent_of_stacks_with_a_gap": 100.0, "channel_gap_ev": 3.154, "values": {"electron_barrier_ev": 1.391, "hole_barrier_ev": 0.911, "insulator_gap_ev": 5.457, "density_g_cm3": 7.957, "optical_permittivity": 3.749}, "standard_errors_of_sampling": {"electron_barrier_ev": 0.147, "hole_barrier_ev": 0.152, "insulator_gap_ev": 0.022, "density_g_cm3": 0.077, "optical_permittivity": 0.029}, "partly_crystallised_but_counted_with_the_rest": {"stacks": "0 of 10", "cells_of_the_glass": "1 of 6"}, "definitions": "The barrier for holes is the channel's valence edge less the insulator's, and that for electrons is the insulator's conduction edge less the channel's. By our own rule, the glass's valence edge passes over one filled level for every 20 anions, which in oxides usually puts it 0.2 to 0.7 eV under the highest, and with nitrogen can put it further. Its conduction edge passes over up to as many empty levels that are spread over fewer than ten atoms.", "run_times": ["r²SCAN and HSE06 on the channel's crystal in our DFT code (4 atoms): 11 s on 16 vCPUs (Intel Xeon).", "melt, quench and vibrations of the glass with PET-MAD, 6 runs (98 atoms): 780 to 1,859 s each on 4 vCPUs (AMD EPYC, Intel Xeon).", "r²SCAN relaxation of the glass in our DFT code, 6 runs (98 atoms): 123 to 684 s each on 16 vCPUs (AMD EPYC).", "levels of the glass in our DFT code, once with HSE06 and twice with dielectric-dependent PBE0, 6 runs (98 atoms): 219 to 588 s each on 16 vCPUs (AMD EPYC, Intel Xeon).", "melt and quench of the insulator on the channel with PET-MAD, 10 runs (280 atoms): 613 to 1,698 s each on 16 vCPUs (AMD EPYC, Intel Xeon).", "r²SCAN relaxation of the stack in our DFT code, 10 runs (370 atoms): 505 to 1,003 s each on 16 vCPUs (AMD EPYC, Intel Xeon)."]}